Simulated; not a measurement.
{"material": "amorphous H₃₄Si₃₄N₃₂ at 2.326 g/cm³", "family": "covalent amorphous films", "design": {"base": "Si", "second": "H", "second_percent": 34, "third": "N", "third_percent": 32, "fourth": null, "fourth_percent": 0, "packing": 92}, "nominal_atomic_percent": {"H": 34.0, "N": 32.0, "Si": 34.0}, "method": "One cell of this glass, which learned potentials quenched from the melt and DFT then relaxed. One cell's values scatter about the glass's. Springs hindered gas molecules from forming while it was hot, and where there is Si they also hinder any O from bonding to C or H. The density is an input. So fast a quench leaves far more dangling bonds than a real film has, and the composition may really crystallise or unmix. VASP then calculated the cells in r²SCAN+rVV10 at one k-point, without spin. A cell counts as relaxed if no force is over 0.15 eV/Å. A learned potential proposes how the ions follow a strain or a field, and directions in which it slides are pinned. That can leave one cell's modulus a fifth too high. The moduli are Voigt's averages, an upper bound. Neighbours are counted within 0.4 Å of the sum of their covalent radii but not across four-membered rings, and their means are over the atoms other than hydrogen. The mean bond length averages each kind of bond's median, and leaves out bonds to hydrogen. The formation energy is from the elements' crystals and molecules, whose runs had their own cutoff and k-meshes, with no correction. The electrons' responses are plain r²SCAN's. The spectrum is of independent electrons on a finer mesh, with the empty bands raised by HSE06's shift. The index is at 633 nm, from ε∞ in a finite field, with that spectrum's dispersion. A defect's absorption can pull a cell's index below √ε∞.", "check_against_measurements": {"summary": "Against measurements on deposited films, at their measured densities, this method's mean error, and its root-mean-square error in a change, were: Young's modulus 15% high and 31% (9 cases, and 4 with no value); index 31% high and 76% (10 cases, and 7 with no value); dielectric constant κ 4% low and 23% (13 cases, and 1 with no value). Over amorphous materials of all sorts, they were 1% high and 2% for 50 bond lengths, and 1% high and 13% for 53 coordination numbers. The index did no better than predicting no change. No formation energy or thermal conductivity was compared.", "properties": {"Young's modulus": {"bar": "missed, with an error in a change of 31%, against a bar of 22% and 143% for predicting no change", "least_change_taken_as_resolved": "37%"}, "dielectric constant κ": {"bar": "missed, with an error in a change of 23%, against a bar of 15% and 40% for predicting no change", "least_change_taken_as_resolved": "27%"}, "mean bond length": {"bar": "missed, with an error in a change of 2.7% among films, against a bar of 2% and 22% for predicting no change", "least_change_taken_as_resolved": "4%"}, "mean coordination number": {"bar": "missed, with an error in a change of 13% (15% among films), against a bar of 10% and 69% for predicting no change", "least_change_taken_as_resolved": "17%"}}, "failed": {"refractive index": "an error in a change of 76%, against a bar of 3.5% and 18% for predicting no change"}}, "atoms_in_the_cell": {"H": 44, "N": 42, "Si": 44}, "density_g_per_cm3": 2.326, "youngs_modulus_gpa": 116.355, "mean_coordination": 3.512, "mean_bond_length_angstrom": 1.743, "formation_energy_ev_per_atom": -0.636, "pressure_gpa": 4.101, "static_dielectric_constant": 6.281, "refractive_index": 1.962, "bulk_modulus_gpa": 81.146, "shear_modulus_gpa": 46.135, "electronic_dielectric_constant": 3.714, "hse06_gap_between_levels_at_gamma_ev": 2.879, "failures": [], "structure_from_the_learned_potential": {"cubic_cell_side_angstrom": 11.008, "positions_angstrom": {"H": [[0.78, 4.922, 6.946], [5.132, 4.265, 2.365], [7.101, 3.712, 0.639], [6.178, 9.249, 2.953], [10.685, 7.736, 3.906], [4.525, 6.503, 1.796], [0.246, 10.64, 7.354], [10.119, 6.491, 7.045], [0.419, 3.455, 8.457], [5.73, 10.85, 9.553], [1.681, 9.838, 7.898], [8.978, 4.936, 2.937], [9.986, 7.179, 0.275], [0.048, 8.617, 6.462], [8.058, 1.874, 1.793], [6.685, 6.883, 3.704], [7.042, 3.853, 4.128], [6.888, 1.4, 10.707], [4.023, 9.523, 2.814], [4.379, 7.459, 3.842], [6.049, 7.265, 6.041], [9.062, 4.868, 0.813], [7.524, 6.449, 7.856], [7.829, 10.549, 1.38], [6.377, 5.71, 0.168], [9.447, 9.234, 10.162], [2.382, 10.448, 3.849], [3.265, 8.846, 0.771], [5.307, 5.47, 4.545], [0.767, 3.316, 1.795], [4.513, 1.339, 8.856], [9.491, 8.846, 1.612], [6.008, 2.108, 1.63], [8.9, 10.169, 3.479], [8.466, 6.58, 5.331], [8.705, 4.32, 8.028], [3.342, 5.336, 3.575], [4.638, 9.853, 0.429], [1.626, 1.384, 8.066], [8.772, 7.786, 3.282], [8.055, 7.421, 9.907], [8.838, 0.154, 10.473], [5.142, 7.795, 10.866], [1.758, 7.467, 7.234]], "N": [[2.895, 10.994, 9.858], [2.213, 0.211, 1.376], [6.058, 8.509, 8.552], [2.01, 8.018, 2.772], [4.174, 10.213, 7.573], [10.761, 3.222, 1.965], [7.351, 8.975, 5.193], [0.324, 0.809, 10.236], [10.409, 0.321, 1.771], [7.007, 10.889, 7.293], [2.855, 1.045, 5.923], [10.666, 4.272, 4.746], [1.75, 6.912, 0.167], [6.71, 2.592, 8.293], [1.165, 1.547, 3.619], [8.091, 2.372, 5.946], [0.656, 9.228, 0.43], [6.862, 0.602, 3.969], [4.044, 1.373, 3.075], [9.413, 1.97, 3.875], [2.824, 4.577, 1.154], [3.809, 6.131, 6.563], [9.179, 2.646, 10.595], [4.957, 3.598, 10.222], [2.283, 3.452, 5.425], [6.506, 4.733, 6.586], [0.492, 5.736, 2.419], [5.215, 2.472, 5.398], [3.996, 3.534, 7.656], [9.183, 10.901, 5.772], [3.163, 8.157, 9.153], [1.597, 6.335, 4.956], [0.002, 1.968, 6.156], [0.382, 4.618, 10.77], [2.93, 8.839, 5.384], [2.331, 2.811, 10.056], [0.26, 7.748, 9.025], [4.847, 5.996, 9.065], [8.798, 8.664, 7.656], [4.905, 10.574, 4.939], [2.173, 5.454, 8.851], [9.307, 1.214, 8.196]], "Si": [[10.292, 0.609, 6.918], [1.822, 7.061, 9.452], [4.0, 5.21, 2.285], [4.581, 1.789, 1.449], [0.89, 7.005, 3.544], [3.703, 10.994, 0.37], [7.717, 1.458, 7.559], [1.961, 8.327, 1.082], [1.5, 1.91, 5.272], [7.668, 2.372, 0.47], [5.205, 1.135, 4.317], [3.604, 10.382, 5.983], [3.529, 3.329, 0.191], [2.489, 0.623, 3.005], [10.668, 1.627, 2.803], [4.801, 7.648, 9.44], [1.166, 4.773, 5.559], [7.604, 7.751, 8.541], [10.023, 3.855, 0.378], [9.828, 2.872, 5.298], [1.813, 1.278, 9.503], [5.929, 5.006, 9.955], [3.66, 2.705, 6.175], [5.752, 10.182, 8.242], [10.394, 4.617, 3.079], [0.663, 10.897, 0.662], [3.682, 5.233, 8.029], [7.224, 4.306, 8.157], [2.921, 9.78, 8.657], [10.374, 7.863, 7.525], [5.431, 5.953, 5.927], [8.116, 9.76, 6.515], [7.836, 7.503, 4.373], [6.327, 9.943, 4.24], [1.365, 5.466, 0.911], [8.313, 0.993, 4.715], [9.696, 1.176, 9.867], [2.581, 7.261, 6.056], [1.315, 4.073, 9.434], [5.035, 2.675, 8.771], [10.527, 8.312, 10.506], [6.658, 3.432, 5.485], [9.107, 10.193, 2.022], [3.382, 8.543, 3.692]]}}, "structure_relaxed_by_dft": {"cubic_cell_side_angstrom": 11.008, "positions_angstrom": {"H": [[0.908, 5.013, 6.812], [5.154, 4.271, 2.203], [7.036, 3.705, 0.635], [6.214, 9.219, 2.939], [10.73, 7.735, 3.956], [4.533, 6.534, 1.743], [0.207, 10.702, 7.366], [10.186, 6.415, 7.053], [0.359, 3.469, 8.404], [5.66, 10.81, 9.591], [1.672, 9.832, 7.841], [9.051, 4.921, 3.005], [9.953, 7.238, 0.233], [0.045, 8.594, 6.41], [8.02, 1.963, 1.881], [6.721, 6.817, 3.754], [7.102, 3.822, 4.202], [6.881, 1.352, 10.816], [4.069, 9.563, 2.784], [4.412, 7.489, 3.794], [6.124, 7.209, 6.098], [9.045, 4.858, 0.847], [7.487, 6.387, 7.87], [7.79, 10.645, 1.412], [6.414, 5.68, 0.161], [9.442, 9.29, 10.07], [2.382, 10.437, 3.863], [3.228, 8.922, 0.691], [5.349, 5.431, 4.595], [0.782, 3.228, 1.733], [4.409, 1.291, 8.889], [9.419, 8.923, 1.526], [5.935, 2.121, 1.648], [8.899, 10.082, 3.498], [8.535, 6.588, 5.361], [8.694, 4.237, 8.154], [3.445, 5.312, 3.56], [4.639, 9.88, 0.408], [1.581, 1.363, 8.052], [8.795, 7.749, 3.263], [8.138, 7.367, 9.885], [8.805, 0.151, 10.487], [5.069, 7.741, 10.948], [1.784, 7.478, 7.178]], "N": [[2.843, 10.974, 9.848], [2.182, 0.22, 1.379], [6.056, 8.439, 8.649], [2.034, 8.084, 2.723], [4.196, 10.17, 7.564], [10.777, 3.222, 1.921], [7.369, 8.964, 5.176], [0.275, 0.821, 10.26], [10.377, 0.365, 1.858], [7.03, 10.747, 7.411], [2.869, 1.036, 5.924], [0.034, 4.277, 4.538], [1.749, 6.961, 0.118], [6.658, 2.498, 8.437], [1.163, 1.558, 3.633], [7.696, 2.087, 6.049], [0.606, 9.272, 0.426], [6.899, 0.609, 3.896], [4.042, 1.311, 3.039], [9.4, 2.121, 4.008], [2.806, 4.625, 1.116], [3.855, 6.135, 6.595], [9.138, 2.646, 10.611], [4.897, 3.56, 10.265], [2.384, 3.443, 5.397], [6.486, 4.646, 6.672], [0.496, 5.838, 2.33], [5.159, 2.507, 5.315], [3.997, 3.509, 7.674], [9.177, 10.915, 5.771], [3.172, 8.154, 9.139], [1.792, 6.382, 4.845], [0.035, 2.042, 6.167], [0.348, 4.654, 10.738], [2.991, 8.855, 5.355], [2.259, 2.811, 10.06], [0.267, 7.781, 8.993], [4.827, 5.947, 9.118], [8.8, 8.584, 7.613], [4.955, 10.588, 4.932], [2.162, 5.454, 8.838], [9.259, 1.23, 8.191]], "Si": [[10.28, 0.708, 6.881], [1.814, 7.075, 9.408], [4.022, 5.231, 2.223], [4.517, 1.785, 1.437], [0.94, 7.042, 3.507], [3.645, 10.976, 0.359], [7.619, 1.369, 7.591], [1.934, 8.383, 1.039], [1.485, 1.946, 5.291], [7.651, 2.376, 0.516], [5.241, 1.146, 4.276], [3.642, 10.406, 5.964], [3.452, 3.324, 0.196], [2.459, 0.623, 3.024], [10.603, 1.696, 2.931], [4.782, 7.598, 9.504], [1.363, 4.812, 5.434], [7.613, 7.696, 8.538], [10.008, 3.853, 0.369], [9.857, 3.335, 5.515], [1.754, 1.265, 9.493], [5.908, 4.94, 9.993], [3.687, 2.678, 6.164], [5.747, 10.099, 8.295], [10.495, 4.647, 3.03], [0.596, 10.942, 0.713], [3.682, 5.205, 8.038], [7.22, 4.187, 8.219], [2.909, 9.773, 8.622], [10.385, 7.821, 7.478], [5.487, 5.896, 5.986], [8.147, 9.746, 6.506], [7.877, 7.485, 4.384], [6.381, 9.966, 4.206], [1.348, 5.52, 0.862], [8.301, 1.101, 4.781], [9.647, 1.179, 9.849], [2.662, 7.283, 6.032], [1.261, 4.086, 9.393], [4.98, 2.617, 8.819], [10.508, 8.361, 10.461], [6.664, 3.36, 5.534], [9.058, 10.246, 2.051], [3.412, 8.583, 3.654]]}}, "run_times": ["melt and quenches on learned NEPs in LAMMPS, and an anneal on PET-MAD-S 1.6, 6 runs (130 to 131 atoms): 3,680 to 7,688 s each on 4 vCPUs (AMD EPYC, Intel Xeon).", "r²SCAN+rVV10 relaxation in VASP, 6 runs (130 to 131 atoms): 403 to 1,788 s each on 16 vCPUs (AMD EPYC, Intel Xeon).", "r²SCAN response to a field in VASP, 4 runs (130 to 131 atoms): 883 to 1,765 s each on 16 vCPUs (AMD EPYC).", "r²SCAN+rVV10 force constants in VASP, 3 runs (130 to 131 atoms): 649 to 857 s each on 16 vCPUs (AMD EPYC, Intel Xeon).", "r²SCAN+rVV10 elastic constants in VASP, 6 runs (130 to 131 atoms): 666 to 2,318 s each on 16 vCPUs (AMD EPYC, Intel Xeon).", "HSE06 levels in VASP, 4 runs (130 to 131 atoms): 73 to 127 s each on 16 vCPUs (AMD EPYC, Intel Xeon).", "r²SCAN optical spectrum in VASP, 4 runs (130 to 131 atoms): 494 to 860 s each on 16 vCPUs (AMD EPYC, Intel Xeon).", "r²SCAN+rVV10 force constants in VASP, with no result: 322 s on 16 vCPUs (Intel Xeon)."]}